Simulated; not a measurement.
{"formula": "LaAu4Al8Si", "space_group": "P4mm", "property": "relaxed structure and formation energy", "method": {"name": "r²SCAN", "program": "our DFT code", "known_error": "On alloys and other crystals with few anions or none in our tests, it missed measured formation enthalpies by 0.05 eV per atom and volumes by 1.5% on average. Its competing phases and elements may have used any of our builds. Put on one zero, their energies agreed within 0.13 meV per atom in nine of ten, but about one magnetic run in fifty ended in another state."}, "notes": ["A learned potential took the relaxation's first steps, and DFT finished it. No distortion of lower symmetry was looked for, except any that an order of spins or orbitals brings, so the crystal may be unstable against one.", "The values with spin–orbit coupling rest on a further run, with no atom moved. All the others leave it out. In our tests on six compounds, our DFT code and VASP differed by 0.01 eV per atom on average in the coupling's effect on the formation energy.", "The hull is built from a list of measured and predicted phases of these elements, in the same method. Most of those were relaxed by a learned potential and then loosely by DFT, which in a few left the potential's cell as it was.", "In our tests the cohesive energies of 22 transition metals missed by 0.4 eV per atom on average, and a compound carries its elements' errors in proportion.", "The states at the Fermi level are averaged over about 0.1 eV.", "A label such as Au1 counts that element's sites, in the structure's order.", "The formation energy is relative to double hcp La, fcc Au, fcc Al and diamond Si."], "values": {"formation_energy_eV_per_atom": -0.58, "energy_above_hull_meV_per_atom": 12, "cohesive_energy_eV_per_atom": 4.23, "band_gap_eV": 0.0, "states_at_fermi_level_per_eV_per_atom": 0.27, "unenhanced_sommerfeld_coefficient_mJ_per_K2_per_mol_of_atoms": 0.63, "density_g_per_cm3": 7.41, "volume_Å3_per_atom": 18.73, "magnetic_order": "none", "formation_energy_with_spin_orbit_eV_per_atom": -0.618, "band_gap_with_spin_orbit_eV": 0.0, "states_at_fermi_level_with_spin_orbit_per_eV_per_atom": 0.27, "dimensions_of_bonding": 3, "is_polar": true, "nearest_neighbours_Å": {"Au–Si": 2.46, "Au–Al": 2.56, "La–Si": 3.21}, "neighbours": {"La": "4 Si at 3.21 Å, 4 Au at 3.34 Å and 8 Al (4 at 3.34 and 4 at 3.56 Å)", "Au1, Au2 and Au3": "8 Al at 2.56 to 2.62 Å [cube]", "Au4": "1 Si at 2.46 Å, 4 Al at 2.59 Å and 4 La at 3.34 Å", "Al1": "2 Au at 2.56 Å, 2 Si at 2.62 Å, 5 Al (1 at 2.91 and 4 at 3.03 Å) and 2 La at 3.34 Å", "Al2 and Al3": "4 Au at 2.60 to 2.62 Å and 6 Al at 2.91 to 3.03 Å", "Al4": "4 Au (2 at 2.59 and 2 at 2.61 Å), 5 Al (1 at 2.96 and 4 at 3.03 Å) and 2 La at 3.56 Å", "Si": "1 Au at 2.46 Å, 4 Al at 2.62 Å and 4 La at 3.21 Å"}, "lowest_mixture_of_other_formulas": [{"formula": "LaAu2Al4Si", "space_group": "P4/nmm", "share_of_atoms": 0.571, "formation_energy_eV_per_atom": -0.668, "structure_is_from": "OQMD"}, {"formula": "AuAl2", "space_group": "Fm-3m", "share_of_atoms": 0.429, "formation_energy_eV_per_atom": -0.483, "structure_is_from": "the Materials Project"}], "energy_above_that_mixture_meV_per_atom": 8}, "structure": {"cell": {"a": 4.289, "c": 14.256}, "sites": [["La", "1a", 0, 0, 0], ["Au", "1a", 0, 0, 0.2778], ["Au", "1a", 0, 0, 0.6961], ["Au", "1b", 0.5, 0.5, 0.4878], ["Au", "1b", 0.5, 0.5, 0.902], ["Al", "2c", 0.5, 0, 0.18], ["Al", "2c", 0.5, 0, 0.3839], ["Al", "2c", 0.5, 0, 0.593], ["Al", "2c", 0.5, 0, 0.8004], ["Si", "1b", 0.5, 0.5, 0.0746]], "relaxed_in": "r²SCAN", "before_relaxation": {"source": "a calculated one, made by putting other elements into a structure from the Materials Project or the Crystallography Open Database and relaxing it with the learned potential PET-OMat", "space_group": "P4mm", "cell": {"a": 4.333, "c": 14.197}, "sites": [["La", "1a", 0, 0, 0], ["Au", "1a", 0, 0, 0.279], ["Au", "1a", 0, 0, 0.6968], ["Au", "1b", 0.5, 0.5, 0.4888], ["Au", "1b", 0.5, 0.5, 0.9023], ["Al", "2c", 0.5, 0, 0.1796], ["Al", "2c", 0.5, 0, 0.3858], ["Al", "2c", 0.5, 0, 0.5932], ["Al", "2c", 0.5, 0, 0.8019], ["Si", "1b", 0.5, 0.5, 0.0764]]}}, "notes_on_the_results": {"notes": ["The crystal lies 12 meV per atom above another structure of this formula, one built by analogy with a form of SmAu₄Al₈Si, in space group I4/mmm. That structure has a formation energy of −0.593 eV per atom and 18.7 Å³ per atom, and is listed with 28 atoms in its primitive cell. On its own mesh of k-points, that structure's gap is zero in r²SCAN.", "No lower state came from starting with parallel spins."]}, "run_times": {"relaxation_and_ground_state": ["The learned potential PET-MAD, first guess at the structure, which DFT may not use (14 atoms): 9 s on 4 vCPUs (AMD EPYC).", "Our DFT code, r²SCAN single point, 5 runs (14 atoms): from 12 s (128 k-points, light settings) to 28 s (384 k-points) on 4 vCPUs, summing to 1.8 min.", "Our DFT code, r²SCAN relaxation (14 atoms, 144 k-points, 5 steps): 11 s on 16 vCPUs (AMD EPYC).", "Our DFT code, r²SCAN single point with band energies (14 atoms, 243 k-points, bands at 103 k-points): 15 s on 16 vCPUs (AMD EPYC).", "Our DFT code, r²SCAN single point with density of states (14 atoms, 98 k-points, 784-point k-mesh for the density of states): 14 s on 16 vCPUs (AMD EPYC).", "Our DFT code, r²SCAN+SOC single point with density of states (14 atoms, 98 k-points, 784-point k-mesh for the density of states): 37 s on 16 vCPUs (AMD EPYC).", "Together these used 28 vCPU-minutes."]}}